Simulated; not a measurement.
{"series": "recombinative desorption, as the reaction changes (crystal: Ge; face: (001)-2×1; cover of the other sites: Cl; site: the two atoms of one dimer; site's atoms: Ge and Sn)", "what_changes": "the reaction", "about": "These values are gathered from the members' own records, and the series may have further members that aren't given here. A pair of members is compared in the methods that have both. The methods disagree on it if two put it in opposite orders, each by more than any stated margin, and it's otherwise too close to tell if one is within that margin. Signs are counted likewise. A percentage is null where the mean size is within the margin. Agreement between methods doesn't show that they're right.", "quantities": [{"quantity": "the barrier from the lowest earlier minimum on the surface to the saddle, in eV", "methods_and_checks": ["Plane-wave PAW DFT on slabs in the DFT code, with no zero-point terms. A learned potential proposed the structures, r²SCAN+rVV10 converged them, and any other method is a single point on those. This sort of step missed our check against measurements. Against 6 measured barriers to the desorption of H₂ from Si, Ge and diamond, and of HCl and HBr from Ge, with zero-point terms added and the lowest of our mechanisms for each, r²SCAN+rVV10 was off by 0.33 eV on average (15% of their mean size), and too high in 4. On the same structures the error was 0.34 eV (15%) in HSE06-D3(BJ), 0.43 eV (19%) in rev-vdW-DF2, 0.49 eV (21%) in RPBE. Of 8 differences over 0.3 eV between those cases, r²SCAN+rVV10 had the right sign in 8, and was off by 0.63 eV (39%) on average. Most of the references rest on desorption peaks with an assumed prefactor, and are uncertain by about 15%. The largest misses, on diamond, are each for one mechanism. RPBE has no dispersion term, so can put a state that dispersion binds, as it does a large adsorbed molecule, far too high. The methods' agreement is therefore also counted without it. A value “on a cluster” is a hybrid's on the slab, corrected to the named method on a cluster that is cut from it, and so isn't independent of that hybrid's."], "members": [{"member": "Br* + H* → HBr(g), at the two atoms of one dimer (Ge–Br and Sn–H)", "r²SCAN+rVV10": 1.3, "HSE06-D3(BJ)": 1.37, "rev-vdW-DF2": 1.02, "RPBE": 1.04, "ωB97M-V on a cluster": 1.66}, {"member": "CH₃* + H* → CH₄(g), at the two atoms of one dimer (Ge–CH₃ and Sn–H)", "note": "Its own record lists a doubt.", "r²SCAN+rVV10": 1.92, "HSE06-D3(BJ)": 1.94, "rev-vdW-DF2": 1.65, "RPBE": 1.75, "ωB97M-V on a cluster": 2.17}, {"member": "Cl* + H* → HCl(g), at the two atoms of one dimer (Ge–Cl and Sn–H)", "r²SCAN+rVV10": 1.38, "HSE06-D3(BJ)": 1.47, "rev-vdW-DF2": 1.13, "RPBE": 1.19, "ωB97M-V on a cluster": 1.73}, {"member": "F* + H* → HF(g), at the two atoms of one dimer (Ge–F and Sn–H)", "r²SCAN+rVV10": 1.6, "HSE06-D3(BJ)": 1.67, "rev-vdW-DF2": 1.38, "RPBE": 1.51, "ωB97M-V on a cluster": 1.85}, {"member": "H* + H* → H₂(g), at the two atoms of one dimer (Ge–H and Sn–H)", "note": "Its own record lists a doubt.", "r²SCAN+rVV10": 1.75, "HSE06-D3(BJ)": 1.78, "rev-vdW-DF2": 1.44, "RPBE": 1.49, "ωB97M-V on a cluster": 1.99}, {"member": "I* + H* → HI(g), at the two atoms of one dimer (Ge–I and Sn–H)", "r²SCAN+rVV10": 1.17, "HSE06-D3(BJ)": 1.21, "rev-vdW-DF2": 0.85, "RPBE": 0.87, "ωB97M-V on a cluster": 1.5}], "agreement": {"margin": 0.03, "all methods but RPBE and ωB97M-V on a cluster": {"on_each_member's_sign": {"agree": 6, "disagree": 0}, "on_each_pair's_order": {"agree": 15, "disagree": 0}}, "all methods": {"on_each_member's_sign": {"agree": 6, "disagree": 0}, "on_each_pair's_order": {"agree": 14, "disagree": 0, "too_close_to_tell": 1}}, "HSE06-D3(BJ) against r²SCAN+rVV10": {"on_each_member's_sign": {"agree": 6, "disagree": 0}, "on_each_pair's_order": {"agree": 15, "disagree": 0}, "mean_difference": 0.0533, "mean_absolute_difference_as_percent_of_the_mean_size": 3.5, "mean_absolute_difference_in_changes_between_members_as_percent_of_their_mean_size": 9.4}, "rev-vdW-DF2 against r²SCAN+rVV10": {"on_each_member's_sign": {"agree": 6, "disagree": 0}, "on_each_pair's_order": {"agree": 15, "disagree": 0}, "mean_difference": -0.275, "mean_absolute_difference_as_percent_of_the_mean_size": 18.1, "mean_absolute_difference_in_changes_between_members_as_percent_of_their_mean_size": 13.0}, "RPBE against r²SCAN+rVV10": {"on_each_member's_sign": {"agree": 6, "disagree": 0}, "on_each_pair's_order": {"agree": 14, "disagree": 0, "too_close_to_tell": 1}, "mean_difference": -0.212, "mean_absolute_difference_as_percent_of_the_mean_size": 13.9, "mean_absolute_difference_in_changes_between_members_as_percent_of_their_mean_size": 26.1}, "ωB97M-V on a cluster against r²SCAN+rVV10": {"on_each_member's_sign": {"agree": 6, "disagree": 0}, "on_each_pair's_order": {"agree": 15, "disagree": 0}, "mean_difference": 0.297, "mean_absolute_difference_as_percent_of_the_mean_size": 19.5, "mean_absolute_difference_in_changes_between_members_as_percent_of_their_mean_size": 18.4}}}, {"quantity": "the largest rise on the whole way from the reactants to the products, any desorption included, in eV", "methods_and_checks": ["Plane-wave PAW DFT on slabs in the DFT code, with no zero-point terms. A learned potential proposed the structures, r²SCAN+rVV10 converged them, and any other method is a single point on those. This sort of step missed our check against measurements. Against 6 measured barriers to the desorption of H₂ from Si, Ge and diamond, and of HCl and HBr from Ge, with zero-point terms added and the lowest of our mechanisms for each, r²SCAN+rVV10 was off by 0.33 eV on average (15% of their mean size), and too high in 4. On the same structures the error was 0.34 eV (15%) in HSE06-D3(BJ), 0.43 eV (19%) in rev-vdW-DF2, 0.49 eV (21%) in RPBE. Of 8 differences over 0.3 eV between those cases, r²SCAN+rVV10 had the right sign in 8, and was off by 0.63 eV (39%) on average. Most of the references rest on desorption peaks with an assumed prefactor, and are uncertain by about 15%. The largest misses, on diamond, are each for one mechanism. RPBE has no dispersion term, so can put a state that dispersion binds, as it does a large adsorbed molecule, far too high. The methods' agreement is therefore also counted without it. A value “on a cluster” is a hybrid's on the slab, corrected to the named method on a cluster that is cut from it, and so isn't independent of that hybrid's."], "members": [{"member": "Br* + H* → HBr(g), at the two atoms of one dimer (Ge–Br and Sn–H)", "r²SCAN+rVV10": 1.71, "HSE06-D3(BJ)": 1.72, "rev-vdW-DF2": 1.26, "RPBE": 1.04, "ωB97M-V on a cluster": 1.79}, {"member": "CH₃* + H* → CH₄(g), at the two atoms of one dimer (Ge–CH₃ and Sn–H)", "note": "Its own record lists a doubt.", "r²SCAN+rVV10": 1.92, "HSE06-D3(BJ)": 1.94, "rev-vdW-DF2": 1.65, "RPBE": 1.75, "ωB97M-V on a cluster": 2.17}, {"member": "Cl* + H* → HCl(g), at the two atoms of one dimer (Ge–Cl and Sn–H)", "r²SCAN+rVV10": 1.53, "HSE06-D3(BJ)": 1.48, "rev-vdW-DF2": 1.13, "RPBE": 1.19, "ωB97M-V on a cluster": 1.73}, {"member": "F* + H* → HF(g), at the two atoms of one dimer (Ge–F and Sn–H)", "r²SCAN+rVV10": 1.6, "HSE06-D3(BJ)": 1.67, "rev-vdW-DF2": 1.38, "RPBE": 1.51, "ωB97M-V on a cluster": 1.85}, {"member": "H* + H* → H₂(g), at the two atoms of one dimer (Ge–H and Sn–H)", "note": "Its own record lists a doubt.", "r²SCAN+rVV10": 1.75, "HSE06-D3(BJ)": 1.78, "rev-vdW-DF2": 1.44, "RPBE": 1.49, "ωB97M-V on a cluster": 1.99}, {"member": "I* + H* → HI(g), at the two atoms of one dimer (Ge–I and Sn–H)", "r²SCAN+rVV10": 1.84, "HSE06-D3(BJ)": 1.91, "rev-vdW-DF2": 1.38, "RPBE": 0.88, "ωB97M-V on a cluster": 1.94}], "agreement": {"margin": 0.03, "all methods but RPBE and ωB97M-V on a cluster": {"on_each_member's_sign": {"agree": 6, "disagree": 0}, "on_each_pair's_order": {"agree": 11, "disagree": 2, "too_close_to_tell": 2}}, "all methods": {"on_each_member's_sign": {"agree": 6, "disagree": 0}, "on_each_pair's_order": {"agree": 7, "disagree": 6, "too_close_to_tell": 2}}, "HSE06-D3(BJ) against r²SCAN+rVV10": {"on_each_member's_sign": {"agree": 6, "disagree": 0}, "on_each_pair's_order": {"agree": 14, "disagree": 0, "too_close_to_tell": 1}, "mean_difference": 0.025, "mean_absolute_difference_as_percent_of_the_mean_size": 2.4, "mean_absolute_difference_in_changes_between_members_as_percent_of_their_mean_size": 29.2}, "rev-vdW-DF2 against r²SCAN+rVV10": {"on_each_member's_sign": {"agree": 6, "disagree": 0}, "on_each_pair's_order": {"agree": 12, "disagree": 2, "too_close_to_tell": 1}, "mean_difference": -0.352, "mean_absolute_difference_as_percent_of_the_mean_size": 20.4, "mean_absolute_difference_in_changes_between_members_as_percent_of_their_mean_size": 67.5}, "RPBE against r²SCAN+rVV10": {"on_each_member's_sign": {"agree": 6, "disagree": 0}, "on_each_pair's_order": {"agree": 8, "disagree": 6, "too_close_to_tell": 1}, "mean_difference": -0.415, "mean_absolute_difference_as_percent_of_the_mean_size": 24.1, "mean_absolute_difference_in_changes_between_members_as_percent_of_their_mean_size": 218.8}, "ωB97M-V on a cluster against r²SCAN+rVV10": {"on_each_member's_sign": {"agree": 6, "disagree": 0}, "on_each_pair's_order": {"agree": 13, "disagree": 2}, "mean_difference": 0.187, "mean_absolute_difference_as_percent_of_the_mean_size": 10.8, "mean_absolute_difference_in_changes_between_members_as_percent_of_their_mean_size": 49.4}}}, {"quantity": "the reaction energy, in eV", "methods_and_checks": ["Plane-wave PAW DFT on slabs in the DFT code, with no zero-point terms. A learned potential proposed the structures, r²SCAN+rVV10 converged them, and any other method is a single point on those. This sort of step missed our check against measurements. Against 6 measured barriers to the desorption of H₂ from Si, Ge and diamond, and of HCl and HBr from Ge, with zero-point terms added and the lowest of our mechanisms for each, r²SCAN+rVV10 was off by 0.33 eV on average (15% of their mean size), and too high in 4. On the same structures the error was 0.34 eV (15%) in HSE06-D3(BJ), 0.43 eV (19%) in rev-vdW-DF2, 0.49 eV (21%) in RPBE. Of 8 differences over 0.3 eV between those cases, r²SCAN+rVV10 had the right sign in 8, and was off by 0.63 eV (39%) on average. Most of the references rest on desorption peaks with an assumed prefactor, and are uncertain by about 15%. The largest misses, on diamond, are each for one mechanism. RPBE has no dispersion term, so can put a state that dispersion binds, as it does a large adsorbed molecule, far too high. The methods' agreement is therefore also counted without it. A value “on a cluster” is a hybrid's on the slab, corrected to the named method on a cluster that is cut from it, and so isn't independent of that hybrid's."], "members": [{"member": "Br* + H* → HBr(g), at the two atoms of one dimer (Ge–Br and Sn–H)", "r²SCAN+rVV10": 1.71, "HSE06-D3(BJ)": 1.72, "rev-vdW-DF2": 1.26, "RPBE": 0.85, "ωB97M-V on a cluster": 1.79}, {"member": "CH₃* + H* → CH₄(g), at the two atoms of one dimer (Ge–CH₃ and Sn–H)", "note": "Its own record lists a doubt.", "r²SCAN+rVV10": 0.72, "HSE06-D3(BJ)": 0.7, "rev-vdW-DF2": 0.3, "RPBE": -0.08, "ωB97M-V on a cluster": 0.83}, {"member": "Cl* + H* → HCl(g), at the two atoms of one dimer (Ge–Cl and Sn–H)", "r²SCAN+rVV10": 1.53, "HSE06-D3(BJ)": 1.48, "rev-vdW-DF2": 1.09, "RPBE": 0.72, "ωB97M-V on a cluster": 1.58}, {"member": "F* + H* → HF(g), at the two atoms of one dimer (Ge–F and Sn–H)", "r²SCAN+rVV10": 1.2, "HSE06-D3(BJ)": 1.0, "rev-vdW-DF2": 0.75, "RPBE": 0.53, "ωB97M-V on a cluster": 1.19}, {"member": "H* + H* → H₂(g), at the two atoms of one dimer (Ge–H and Sn–H)", "note": "Its own record lists a doubt.", "r²SCAN+rVV10": 0.99, "HSE06-D3(BJ)": 0.97, "rev-vdW-DF2": 0.51, "RPBE": 0.39, "ωB97M-V on a cluster": 1.11}, {"member": "I* + H* → HI(g), at the two atoms of one dimer (Ge–I and Sn–H)", "r²SCAN+rVV10": 1.84, "HSE06-D3(BJ)": 1.91, "rev-vdW-DF2": 1.38, "RPBE": 0.88, "ωB97M-V on a cluster": 1.94}], "agreement": {"margin": 0.03, "all methods but RPBE and ωB97M-V on a cluster": {"on_each_member's_sign": {"agree": 6, "disagree": 0}, "on_each_pair's_order": {"agree": 14, "disagree": 0, "too_close_to_tell": 1}}, "all methods": {"on_each_member's_sign": {"agree": 5, "disagree": 1}, "on_each_pair's_order": {"agree": 13, "disagree": 0, "too_close_to_tell": 2}}, "HSE06-D3(BJ) against r²SCAN+rVV10": {"on_each_member's_sign": {"agree": 6, "disagree": 0}, "on_each_pair's_order": {"agree": 14, "disagree": 0, "too_close_to_tell": 1}, "mean_difference": -0.035, "mean_absolute_difference_as_percent_of_the_mean_size": 4.6, "mean_absolute_difference_in_changes_between_members_as_percent_of_their_mean_size": 18.9}, "rev-vdW-DF2 against r²SCAN+rVV10": {"on_each_member's_sign": {"agree": 6, "disagree": 0}, "on_each_pair's_order": {"agree": 15, "disagree": 0}, "mean_difference": -0.45, "mean_absolute_difference_as_percent_of_the_mean_size": 33.8, "mean_absolute_difference_in_changes_between_members_as_percent_of_their_mean_size": 4.4}, "RPBE against r²SCAN+rVV10": {"on_each_member's_sign": {"agree": 5, "disagree": 1}, "on_each_pair's_order": {"agree": 14, "disagree": 0, "too_close_to_tell": 1}, "mean_difference": -0.783, "mean_absolute_difference_as_percent_of_the_mean_size": 58.8, "mean_absolute_difference_in_changes_between_members_as_percent_of_their_mean_size": 29.4}, "ωB97M-V on a cluster against r²SCAN+rVV10": {"on_each_member's_sign": {"agree": 6, "disagree": 0}, "on_each_pair's_order": {"agree": 15, "disagree": 0}, "mean_difference": 0.075, "mean_absolute_difference_as_percent_of_the_mean_size": 5.9, "mean_absolute_difference_in_changes_between_members_as_percent_of_their_mean_size": 10.5}}}]}